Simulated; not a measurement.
{"formula": "NpH2F4", "space_group": "P2/m", "property": "band gap", "method": {"name": "HSE06, without phonons or spin–orbit coupling", "program": "dft", "known_error": "We have no test on such magnets, and in our tests on four magnetic dioxides of actinides HSE06 missed the measured gap by 0.3 eV on average."}, "notes": ["Spin–orbit coupling, which is left out, splits a partly filled f shell, and may change this gap markedly.", "Coordinates of k are in the reciprocal axes of the conventional cell.", "The remaining notes are on the crystal's structure and ground state.", "A partly filled 5f shell has several states in r²SCAN, and a calculation can end in one that is up to 0.1 eV per atom above the lowest, with another gap and another ranking of the magnetic orders.", "The ground state's moments on neptunium are the spins alone, without the orbital moments that spin–orbit coupling brings. The real moments on neptunium, and their order, may be quite different, or they may vanish.", "r²SCAN puts the filled 5f levels of neptunium too high and the empty ones too low, so the real gap may be much wider than r²SCAN's, as it was by 1.5 to 2 eV in our tests of three dioxides.", "r²SCAN+rVV10 can choose the wrong magnetic order, or give one to a crystal that really has none."], "caution": "The crystal's structure or ground state is in some doubt; see the notes after the results.", "structure": {"cell": {"a": 3.854, "b": 3.82, "c": 7.188, "beta": 93.77}, "sites": [["Np", "1a", 0, 0, 0], ["H", "2n", 0.4582, 0.5, 0.5452], ["F", "2m", 0.5029, 0, 0.8311], ["F", "2n", -0.0289, 0.5, 0.169]], "relaxed_in": "r²SCAN+rVV10", "starting_structure": "a calculated one from the Alexandria database"}, "values": {"band_gap_eV": 3.52, "gap_type": "direct", "valence_top_at": "zone-boundary point k = (0, 0.5, 0)", "conduction_bottom_at": "zone-boundary point k = (0, 0.5, 0)", "least_direct_gap_eV": 3.52, "band_gap_with_spin_orbit_eV": null}, "ground_state": {"method": "r²SCAN+rVV10", "program": "dft", "energy_above_hull_meV_per_atom": 113, "band_gap_eV": 1.21, "band_gap_with_spin_orbit_eV": 1.09, "magnetic_order": "ferromagnetic", "kind_of_order_is_decided_in_this_method": false}, "notes_on_the_results": {"notes": ["Both edges belong to the majority spin.", "The conduction bands are as low at the zone-boundary point k = (0, 0.5, 0.5), to within 0.01 eV.", "HSE06 with spin–orbit coupling isn't set up here for magnets. The change that the coupling makes in r²SCAN+rVV10 would leave a gap of 3.40 eV, but what it does to this partly filled shell there needn't hold in HSE06.", "The remaining notes are on the crystal's structure and ground state.", "The magnetic order is undecided, since the lowest states are too close to rank with confidence."]}, "run_times": {"this_property": ["HSE06 single point with band energies, 2 runs (7 atoms, 64 k-points, bands at 2 k-points, spin-polarised): 70 to 91 s each on 16 vCPUs (Intel Xeon).", "PBEsol+U single point, 2 runs (7 atoms, 24 k-points, spin-polarised): 6 to 11 s each on 4 vCPUs (Intel Xeon).", "PBEsol+U search for the lowest filling of the orbitals (7 atoms, 24 k-points, spin-polarised, light settings): 21 s on 4 vCPUs (Intel Xeon).", "Together these used 45 vCPU-minutes."]}}